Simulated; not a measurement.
{"material": "amorphous B₀.₅Si₀.₅N₁.₁₇ on SiGe", "family": "amorphous insulators on silicon, germanium and other cubic channels", "design": {"channel": "SiGe", "host": "Si", "guest": "B", "share": 0.5, "nitrogen": 1}, "what": "one periodic stack of amorphous B₀.₅Si₀.₅N₁.₁₇ and SiGe(001), with two interfaces", "formula": "B40Ge44N104Si84", "method": "A stack is periodic, with two abrupt interfaces on SiGe(001), and has no native oxide, interlayer, hydrogen or fixed charge. The insulator has just enough extra anions to take the electrons of the faces' cut bonds. The channel is an unstrained, ordered cell of eight atoms, and not a random alloy. The insulator was melted and quenched between the faces by the learned potential PET-MAD, with every mass set to 25 u, under restraints that keep the channel whole, its back bonds free of anions, the anions apart and the film unpolarised. Then r²SCAN relaxed it for up to about eight steps at one k-point, with the channel's inner planes held, and lined up the two sides by the potentials at their atoms. The insulator's edges are medians over 5 cells of the glass alone, which PET-MAD quenched and r²SCAN relaxed. They are from PBE0 with 1/ε∞ of exact exchange, in one snapshot of PET-MAD's zero-point and 300 K vibrations. The channel's edges are HSE06's at r²SCAN's lattice, with the valence edge raised as spin–orbit coupling raises r²SCAN's. The code is our DFT code, but for the channel's lattice and spin–orbit shift and the glass's ε∞, which are VASP's.", "check_against_measurements": {"summary": "This method failed its check, against internal photoemission from one group on 12 channels and photoemission from seven groups on silicon. Between channels, a change in the insulator's conduction edge over the channel's valence edge was 0.68 eV off (root mean square), where 0.5 was allowed and predicting no change gives 0.70. A change of insulator was 0.69 eV off for electrons, against 0.64, and 0.87 for holes, against 0.92. Without silica, both were about twice as far off as predicting no change. Against internal photoemission, the conduction edges of insulators other than silica lay 0.5 eV too low on silicon, on average, and 0.5 eV too high on germanium. Barriers for holes were 0.7 eV too high on average, and Al₂O₃'s and HfO₂'s on silicon 0.9 to 2.3 eV too high. Nine of the alloy channels weren't compared, SiGe among them. The channel's gap, which the barrier for electrons subtracts, is unchecked, as are the density, the permittivity and the bonds.", "properties": {}}, "caveats": ["The potential feels no long-range field, and it sets where the ions near the interface end up, and so the interface's dipole. Melting eight pairs again in r²SCAN moved their mean barriers by up to 0.7 eV, and the standard errors leave that out.", "A stack has a gap if r²SCAN gives it over 0.3 eV at its one k-point. The others are averaged in, and the mean is unsound if they are the majority.", "By our own rule, a cell is partly crystallised if its cations' strongest Bragg peak is over half a perfect crystal's. Glassy ones have 0.15 to 0.4 of it, and some lie between.", "The hybrid's gaps of these glasses can miss those of real films by about 2 eV either way. Silica's is 9.9 eV against a measured 8.9 (Afanas'ev and Stesmans, 2000)."], "this_stack": {"electron_barrier_ev": null, "hole_barrier_ev": null, "r2scan_gap_at_one_k_point_ev": 0.1}, "mean_of_all_stacks": {"electron_barrier_ev": null, "hole_barrier_ev": null, "percent_with_a_gap": 0.0}, "partly_crystallised": false, "strongest_bragg_peak_of_the_cations": 0.114, "mean_atom_of_the_channel_faces": {"bonds_to_insulator_anions": 1.938, "bonds_to_insulator_cations": 0.312, "bonds_along_the_face": 0.0, "share_with_under_four_bonds": 0.125}, "largest_force_left_ev_angstrom": 0.132, "quench_ps": 13.8, "structure_from_learned_potential": {"lattice_angstrom": [[11.106, 0.0, 0.0], [0.0, 11.106, 0.0], [0.0, 0.0, 32.63]], "sites_fractional": [["Si", 0.0396, 0.0193, 0.4291], ["Ge", 0.2565, 0.2357, 0.4246], ["Si", 0.0366, 0.486, 0.4399], ["Ge", 0.2278, 0.7277, 0.4277], ["Si", 0.5028, 0.0016, 0.4209], ["Ge", 0.6979, 0.2156, 0.419], ["Si", 0.5276, 0.5177, 0.4253], ["Ge", 0.7399, 0.7388, 0.4254], ["Si", 0.1302, 0.3746, 0.3862], ["Ge", 0.3692, 0.1089, 0.3783], ["Si", 0.1231, 0.8757, 0.3833], ["Ge", 0.3776, 0.6214, 0.3854], ["Si", 0.6157, 0.3767, 0.3797], ["Ge", 0.8741, 0.1102, 0.3864], ["Si", 0.625, 0.8724, 0.3809], ["Ge", 0.8925, 0.6079, 0.3917], ["Si", 0.0005, 0.2474, 0.3441], ["Ge", 0.2404, 0.9916, 0.3372], ["Si", 0.9999, 0.7441, 0.3436], ["Ge", 0.2478, 0.4999, 0.3414], ["Si", 0.4961, 0.2457, 0.3398], ["Ge", 0.7491, 0.997, 0.3395], ["Si", 0.499, 0.7474, 0.3412], ["Ge", 0.7531, 0.5015, 0.3421], ["Si", 0.1223, 0.125, 0.2978], ["Ge", 0.3778, 0.375, 0.2978], ["Si", 0.1223, 0.625, 0.2978], ["Ge", 0.3778, 0.875, 0.2978], ["Si", 0.6223, 0.125, 0.2978], ["Ge", 0.8778, 0.375, 0.2978], ["Si", 0.6223, 0.625, 0.2978], ["Ge", 0.8778, 0.875, 0.2978], ["Si", 0.0027, 0.0, 0.2553], ["Ge", 0.2472, 0.25, 0.2553], ["Si", 0.0027, 0.5, 0.2553], ["Ge", 0.2472, 0.75, 0.2553], ["Si", 0.5027, 0.0, 0.2553], ["Ge", 0.7472, 0.25, 0.2553], ["Si", 0.5027, 0.5, 0.2553], ["Ge", 0.7472, 0.75, 0.2553], ["Si", 0.1223, 0.375, 0.2127], ["Ge", 0.3778, 0.125, 0.2127], ["Si", 0.1223, 0.875, 0.2127], ["Ge", 0.3778, 0.625, 0.2127], ["Si", 0.6223, 0.375, 0.2127], ["Ge", 0.8778, 0.125, 0.2127], ["Si", 0.6223, 0.875, 0.2127], ["Ge", 0.8778, 0.625, 0.2127], ["Si", 0.0027, 0.25, 0.1702], ["Ge", 0.2472, 0.0, 0.1702], ["Si", 0.0027, 0.75, 0.1702], ["Ge", 0.2472, 0.5, 0.1702], ["Si", 0.5027, 0.25, 0.1702], ["Ge", 0.7472, 0.0, 0.1702], ["Si", 0.5027, 0.75, 0.1702], ["Ge", 0.7472, 0.5, 0.1702], ["Si", 0.1223, 0.125, 0.1276], ["Ge", 0.3778, 0.375, 0.1276], ["Si", 0.1223, 0.625, 0.1276], ["Ge", 0.3778, 0.875, 0.1276], ["Si", 0.6223, 0.125, 0.1276], ["Ge", 0.8778, 0.375, 0.1276], ["Si", 0.6223, 0.625, 0.1276], ["Ge", 0.8778, 0.875, 0.1276], ["Si", 0.0043, 0.0019, 0.0838], ["Ge", 0.2464, 0.2544, 0.0825], ["Si", 0.9944, 0.5089, 0.0868], ["Ge", 0.2538, 0.7452, 0.0827], ["Si", 0.4953, 0.0128, 0.0864], ["Ge", 0.7505, 0.2466, 0.0863], ["Si", 0.5034, 0.496, 0.0818], ["Ge", 0.745, 0.7502, 0.0859], ["Si", 0.1089, 0.3856, 0.0448], ["Ge", 0.394, 0.1451, 0.0376], ["Si", 0.1305, 0.8813, 0.0424], ["Ge", 0.3851, 0.6255, 0.0344], ["Si", 0.6171, 0.3494, 0.0423], ["Ge", 0.8843, 0.1334, 0.0407], ["Si", 0.6145, 0.8824, 0.0491], ["Ge", 0.8746, 0.6311, 0.0419], ["Si", 0.9613, 0.2987, 0.0003], ["Ge", 0.262, 0.0133, 0.0005], ["Si", 0.0327, 0.7339, 0.0023], ["Ge", 0.2262, 0.5033, 0.9975], ["Si", 0.5628, 0.1901, 0.9858], ["Ge", 0.7481, 0.9978, 0.006], ["Si", 0.4768, 0.8057, 0.9997], ["Ge", 0.7388, 0.4867, 0.0053], ["N", 0.7737, 0.8903, 0.7798], ["N", 0.7674, 0.2432, 0.4678], ["N", 0.1023, 0.4386, 0.57], ["N", 0.3348, 0.1101, 0.5808], ["N", 0.8609, 0.8158, 0.6279], ["N", 0.3641, 0.5293, 0.8932], ["N", 0.1143, 0.1526, 0.4462], ["N", 0.0996, 0.3012, 0.8088], ["B", 0.749, 0.7784, 0.6074], ["N", 0.5662, 0.112, 0.8583], ["N", 0.5859, 0.1006, 0.586], ["Si", 0.5559, 0.0049, 0.5065], ["N", 0.9038, 0.1328, 0.7767], ["B", 0.9213, 0.8997, 0.9446], ["B", 0.4762, 0.1915, 0.4723], ["Si", 0.4881, 0.5145, 0.8598], ["N", 0.0433, 0.6486, 0.6216], ["N", 0.2209, 0.8222, 0.7827], ["N", 0.6959, 0.7255, 0.8214], ["N", 0.2916, 0.7587, 0.4823], ["N", 0.9823, 0.8369, 0.8071], ["N", 0.4241, 0.3385, 0.5483], ["N", 0.5005, 0.1482, 0.5128], ["B", 0.7094, 0.3214, 0.6441], ["N", 0.9211, 0.7799, 0.7354], ["B", 0.5462, 0.3359, 0.9159], ["N", 0.4922, 0.4511, 0.8128], ["N", 0.1961, 0.3029, 0.8935], ["B", 0.6697, 0.8161, 0.7894], ["B", 0.6589, 0.5419, 0.9191], ["Si", 0.8286, 0.3651, 0.4928], ["Si", 0.3488, 0.906, 0.9235], ["Si", 0.5189, 0.0002, 0.7619], ["B", 0.9077, 0.3958, 0.7209], ["N", 0.9157, 0.6157, 0.5449], ["N", 0.9991, 0.0269, 0.6475], ["B", 0.3795, 0.411, 0.7939], ["N", 0.6836, 0.8749, 0.5831], ["N", 0.5854, 0.7889, 0.9615], ["B", 0.3418, 0.4201, 0.7147], ["N", 0.3187, 0.7651, 0.9008], ["Si", 0.6223, 0.7495, 0.8678], ["N", 0.5909, 0.2939, 0.9515], ["B", 0.9772, 0.7593, 0.6354], ["B", 0.1469, 0.7043, 0.6445], ["Si", 0.1163, 0.9519, 0.6761], ["Si", 0.2317, 0.6746, 0.7658], ["N", 0.8351, 0.2991, 0.7229], ["B", 0.716, 0.5234, 0.6123], ["N", 0.6566, 0.5599, 0.9629], ["Si", 0.4243, 0.1559, 0.8739], ["B", 0.123, 0.0121, 0.931], ["Si", 0.3046, 0.5093, 0.654], ["N", 0.4732, 0.3022, 0.6161], ["N", 0.8562, 0.4084, 0.8847], ["B", 0.8873, 0.8281, 0.7726], ["B", 0.9672, 0.0663, 0.5529], ["N", 0.2096, 0.0245, 0.6385], ["Si", 0.7299, 0.3885, 0.8571], ["N", 0.6446, 0.2611, 0.6801], ["N", 0.5062, 0.773, 0.6944], ["Si", 0.3153, 0.3925, 0.9108], ["N", 0.9889, 0.9991, 0.9244], ["N", 0.1226, 0.9644, 0.7299], ["N", 0.6079, 0.444, 0.8921], ["N", 0.8043, 0.2812, 0.5377], ["Si", 0.2139, 0.1021, 0.5487], ["Si", 0.4643, 0.9191, 0.679], ["N", 0.7426, 0.2559, 0.6093], ["N", 0.156, 0.2412, 0.5263], ["N", 0.973, 0.4882, 0.7152], ["Si", 0.6532, 0.9198, 0.9404], ["N", 0.7302, 0.4987, 0.8197], ["N", 0.5169, 0.4623, 0.4753], ["N", 0.6908, 0.6588, 0.6052], ["N", 0.2627, 0.3771, 0.9606], ["Si", 0.865, 0.9774, 0.6275], ["N", 0.2937, 0.5007, 0.5123], ["N", 0.3754, 0.6818, 0.7431], ["N", 0.8547, 0.397, 0.9793], ["N", 0.7746, 0.4647, 0.5789], ["N", 0.4369, 0.9529, 0.6282], ["B", 0.8579, 0.1793, 0.7373], ["Si", 0.9923, 0.7376, 0.8451], ["N", 0.9868, 0.5389, 0.9151], ["N", 0.1977, 0.9263, 0.9128], ["N", 0.1331, 0.6766, 0.7231], ["B", 0.0949, 0.0496, 0.6179], ["N", 0.585, 0.646, 0.5317], ["N", 0.7306, 0.0494, 0.6422], ["N", 0.6903, 0.6642, 0.9059], ["N", 0.1294, 0.6323, 0.9755], ["Si", 0.3984, 0.3934, 0.4997], ["N", 0.6267, 0.8976, 0.8875], ["Si", 0.7935, 0.1488, 0.509], ["B", 0.4095, 0.3816, 0.5899], ["B", 0.4879, 0.7582, 0.7402], ["N", 0.9658, 0.1322, 0.8574], ["N", 0.3174, 0.8874, 0.6967], ["N", 0.363, 0.3809, 0.7533], ["N", 0.2789, 0.4084, 0.8235], ["N", 0.3729, 0.2746, 0.4648], ["Si", 0.0461, 0.2225, 0.487], ["N", 0.362, 0.024, 0.7727], ["B", 0.6871, 0.1341, 0.6097], ["N", 0.9487, 0.1197, 0.5119], ["N", 0.1705, 0.6501, 0.5505], ["Si", 0.0525, 0.6672, 0.9309], ["N", 0.3164, 0.1597, 0.8364], ["Si", 0.6283, 0.4101, 0.7917], ["B", 0.5465, 0.9991, 0.8786], ["Si", 0.7727, 0.0399, 0.7712], ["N", 0.0449, 0.9172, 0.4686], ["N", 0.7673, 0.5013, 0.5013], ["N", 0.4329, 0.2963, 0.8963], ["N", 0.5423, 0.0247, 0.7077], ["N", 0.37, 0.8984, 0.9756], ["B", 0.7555, 0.9596, 0.5563], ["N", 0.6716, 0.4462, 0.645], ["Si", 0.6279, 0.5622, 0.4918], ["N", 0.9815, 0.7868, 0.9549], ["Si", 0.2163, 0.6329, 0.4999], ["N", 0.2703, 0.6649, 0.654], ["Si", 0.0977, 0.9196, 0.7827], ["B", 0.9664, 0.0694, 0.8902], ["N", 0.5595, 0.1361, 0.4397], ["N", 0.1303, 0.6046, 0.4562], ["Si", 0.0227, 0.1636, 0.8104], ["B", 0.1226, 0.3385, 0.5494], ["B", 0.6477, 0.6839, 0.9484], ["B", 0.6312, 0.6619, 0.5675], ["B", 0.7726, 0.3335, 0.575], ["N", 0.6739, 0.2838, 0.8241], ["N", 0.0812, 0.8102, 0.658], ["N", 0.0822, 0.0688, 0.5745], ["N", 0.55, 0.8411, 0.7705], ["B", 0.0258, 0.7345, 0.725], ["N", 0.6291, 0.085, 0.7866], ["Si", 0.669, 0.0979, 0.6873], ["B", 0.1707, 0.4188, 0.7997], ["B", 0.7717, 0.6175, 0.8262], ["N", 0.4901, 0.6714, 0.8629], ["B", 0.9137, 0.5275, 0.8792], ["Si", 0.9275, 0.4018, 0.9329], ["N", 0.1836, 0.105, 0.9566], ["Si", 0.0364, 0.5986, 0.5719], ["N", 0.6175, 0.0495, 0.9707], ["N", 0.7819, 0.0857, 0.7214], ["N", 0.6278, 0.6272, 0.4428], ["Si", 0.3523, 0.7323, 0.6925], ["Si", 0.366, 0.8841, 0.5026], ["N", 0.8662, 0.0072, 0.5739], ["Si", 0.5324, 0.3722, 0.6578], ["N", 0.7125, 0.013, 0.5173], ["Si", 0.1651, 0.2572, 0.9428], ["Si", 0.2707, 0.9273, 0.7439], ["Si", 0.5399, 0.9478, 0.5873], ["N", 0.9832, 0.3706, 0.4761], ["Si", 0.2201, 0.2799, 0.8431], ["B", 0.3261, 0.0295, 0.6176], ["N", 0.4272, 0.4561, 0.6807], ["B", 0.1977, 0.8072, 0.8951], ["N", 0.1443, 0.0535, 0.8039], ["N", 0.0173, 0.2856, 0.9504], ["Si", 0.1145, 0.5189, 0.7246], ["N", 0.4298, 0.0132, 0.8986], ["Si", 0.2432, 0.5163, 0.5615], ["B", 0.2784, 0.0777, 0.8042], ["B", 0.3832, 0.66, 0.8881], ["N", 0.1565, 0.5307, 0.7764], ["N", 0.3292, 0.4796, 0.6023], ["N", 0.6319, 0.394, 0.7426], ["N", 0.474, 0.9138, 0.541], ["N", 0.0948, 0.7336, 0.8822], ["B", 0.1379, 0.9434, 0.4914], ["N", 0.2381, 0.9821, 0.5129], ["N", 0.7987, 0.9191, 0.9566], ["B", 0.823, 0.5355, 0.5426], ["N", 0.2214, 0.4513, 0.6948], ["B", 0.6255, 0.1623, 0.8235], ["B", 0.7002, 0.3251, 0.7184], ["N", 0.8931, 0.623, 0.8479], ["N", 0.4712, 0.9343, 0.4669], ["Si", 0.4694, 0.1955, 0.5661]]}, "structure_after_r2scan": {"lattice_angstrom": [[11.106, 0.0, 0.0], [0.0, 11.106, 0.0], [0.0, 0.0, 32.63]], "sites_fractional": [["Si", 0.0425, 0.0232, 0.4294], ["Ge", 0.2619, 0.2365, 0.424], ["Si", 0.0453, 0.487, 0.4403], ["Ge", 0.2309, 0.7338, 0.427], ["Si", 0.5082, 0.0045, 0.4208], ["Ge", 0.7032, 0.2187, 0.4187], ["Si", 0.528, 0.519, 0.4254], ["Ge", 0.7354, 0.7245, 0.4158], ["Si", 0.1356, 0.3747, 0.3863], ["Ge", 0.3725, 0.1084, 0.3782], ["Si", 0.1235, 0.8794, 0.3834], ["Ge", 0.3778, 0.6231, 0.3857], ["Si", 0.6171, 0.3781, 0.3805], ["Ge", 0.8743, 0.1118, 0.387], ["Si", 0.6259, 0.8749, 0.3795], ["Ge", 0.9029, 0.6067, 0.3912], ["Si", 0.002, 0.2485, 0.3442], ["Ge", 0.2416, 0.9925, 0.3369], ["Si", 0.0024, 0.7469, 0.3427], ["Ge", 0.2487, 0.5012, 0.3409], ["Si", 0.4982, 0.2475, 0.3395], ["Ge", 0.7518, 0.999, 0.3388], ["Si", 0.4988, 0.7475, 0.3405], ["Ge", 0.7522, 0.5033, 0.3422], ["Si", 0.1223, 0.125, 0.2978], ["Ge", 0.3778, 0.375, 0.2978], ["Si", 0.1223, 0.625, 0.2978], ["Ge", 0.3778, 0.875, 0.2978], ["Si", 0.6223, 0.125, 0.2978], ["Ge", 0.8778, 0.375, 0.2978], ["Si", 0.6223, 0.625, 0.2978], ["Ge", 0.8778, 0.875, 0.2978], ["Si", 0.0027, 0.0, 0.2553], ["Ge", 0.2472, 0.25, 0.2553], ["Si", 0.0027, 0.5, 0.2553], ["Ge", 0.2472, 0.75, 0.2553], ["Si", 0.5027, 0.0, 0.2553], ["Ge", 0.7472, 0.25, 0.2553], ["Si", 0.5027, 0.5, 0.2553], ["Ge", 0.7472, 0.75, 0.2553], ["Si", 0.1223, 0.375, 0.2127], ["Ge", 0.3778, 0.125, 0.2127], ["Si", 0.1223, 0.875, 0.2127], ["Ge", 0.3778, 0.625, 0.2127], ["Si", 0.6223, 0.375, 0.2127], ["Ge", 0.8778, 0.125, 0.2127], ["Si", 0.6223, 0.875, 0.2127], ["Ge", 0.8778, 0.625, 0.2127], ["Si", 0.0027, 0.25, 0.1702], ["Ge", 0.2472, 0.0, 0.1702], ["Si", 0.0027, 0.75, 0.1702], ["Ge", 0.2472, 0.5, 0.1702], ["Si", 0.5027, 0.25, 0.1702], ["Ge", 0.7472, 0.0, 0.1702], ["Si", 0.5027, 0.75, 0.1702], ["Ge", 0.7472, 0.5, 0.1702], ["Si", 0.1223, 0.125, 0.1276], ["Ge", 0.3778, 0.375, 0.1276], ["Si", 0.1223, 0.625, 0.1276], ["Ge", 0.3778, 0.875, 0.1276], ["Si", 0.6223, 0.125, 0.1276], ["Ge", 0.8778, 0.375, 0.1276], ["Si", 0.6223, 0.625, 0.1276], ["Ge", 0.8778, 0.875, 0.1276], ["Si", 0.0017, 0.0034, 0.0842], ["Ge", 0.2449, 0.2554, 0.0829], ["Si", 0.992, 0.5093, 0.0869], ["Ge", 0.2515, 0.747, 0.0827], ["Si", 0.4933, 0.0145, 0.0863], ["Ge", 0.7487, 0.2485, 0.0865], ["Si", 0.5005, 0.496, 0.0817], ["Ge", 0.7423, 0.7521, 0.0866], ["Si", 0.1059, 0.3845, 0.0449], ["Ge", 0.3896, 0.1464, 0.0368], ["Si", 0.1251, 0.8817, 0.0423], ["Ge", 0.3809, 0.6257, 0.034], ["Si", 0.6157, 0.3507, 0.0419], ["Ge", 0.8814, 0.1342, 0.0404], ["Si", 0.6106, 0.8815, 0.0494], ["Ge", 0.8696, 0.6322, 0.042], ["Si", 0.9577, 0.2993, 0.0003], ["Ge", 0.256, 0.0135, 0.0014], ["Si", 0.0258, 0.7351, 0.003], ["Ge", 0.2196, 0.5042, 0.998], ["Si", 0.5595, 0.1938, 0.986], ["Ge", 0.7427, 0.9976, 0.0069], ["Si", 0.4724, 0.8058, 0.0001], ["Ge", 0.7354, 0.4894, 0.0055], ["N", 0.7681, 0.8905, 0.779], ["N", 0.7738, 0.2472, 0.4673], ["N", 0.1059, 0.4411, 0.5694], ["N", 0.3394, 0.1166, 0.5803], ["N", 0.8661, 0.8227, 0.6274], ["N", 0.3585, 0.5313, 0.8934], ["N", 0.1175, 0.1566, 0.4453], ["N", 0.0938, 0.3018, 0.8084], ["B", 0.7543, 0.7848, 0.6073], ["N", 0.5598, 0.1142, 0.8586], ["N", 0.5902, 0.107, 0.5857], ["Si", 0.5616, 0.0108, 0.5061], ["N", 0.8995, 0.1313, 0.7776], ["B", 0.9146, 0.9011, 0.9451], ["B", 0.4811, 0.1955, 0.4717], ["Si", 0.4817, 0.5164, 0.8594], ["N", 0.0459, 0.6529, 0.621], ["N", 0.2114, 0.8199, 0.7817], ["N", 0.6896, 0.7273, 0.8213], ["N", 0.295, 0.7642, 0.4817], ["N", 0.9748, 0.8422, 0.808], ["N", 0.426, 0.3422, 0.5473], ["N", 0.5065, 0.1542, 0.512], ["B", 0.7154, 0.3254, 0.6438], ["N", 0.9166, 0.7715, 0.7378], ["B", 0.542, 0.3368, 0.9153], ["N", 0.4865, 0.4543, 0.8121], ["N", 0.1911, 0.3049, 0.8932], ["B", 0.6635, 0.8174, 0.7889], ["B", 0.6538, 0.5442, 0.919], ["Si", 0.8325, 0.3689, 0.4925], ["Si", 0.3432, 0.9079, 0.9246], ["Si", 0.5138, 0.0029, 0.762], ["B", 0.9082, 0.3953, 0.7183], ["N", 0.9206, 0.6185, 0.5431], ["N", 0.0037, 0.0341, 0.6475], ["B", 0.3745, 0.4139, 0.7926], ["N", 0.6875, 0.8805, 0.5831], ["N", 0.5785, 0.7893, 0.9614], ["B", 0.3435, 0.4211, 0.7133], ["N", 0.3129, 0.7665, 0.9018], ["Si", 0.6157, 0.7519, 0.8677], ["N", 0.5911, 0.2914, 0.9497], ["B", 0.9837, 0.7667, 0.6339], ["B", 0.1505, 0.7087, 0.6432], ["Si", 0.1225, 0.9567, 0.6754], ["Si", 0.2248, 0.674, 0.7633], ["N", 0.8342, 0.301, 0.7241], ["B", 0.7227, 0.5285, 0.6119], ["N", 0.652, 0.5616, 0.9629], ["Si", 0.4176, 0.1585, 0.8739], ["B", 0.1165, 0.0134, 0.9319], ["Si", 0.3086, 0.5136, 0.6525], ["N", 0.4794, 0.3093, 0.6148], ["N", 0.849, 0.4116, 0.8856], ["B", 0.8812, 0.8273, 0.7735], ["B", 0.9716, 0.071, 0.5526], ["N", 0.2138, 0.0346, 0.6381], ["Si", 0.7236, 0.3913, 0.8574], ["N", 0.6465, 0.2654, 0.6794], ["N", 0.5031, 0.7792, 0.6942], ["Si", 0.3093, 0.3947, 0.9107], ["N", 0.9825, 0.0006, 0.9252], ["N", 0.118, 0.9652, 0.7298], ["N", 0.6018, 0.4473, 0.8921], ["N", 0.8094, 0.2857, 0.5375], ["Si", 0.2179, 0.1065, 0.5485], ["Si", 0.4621, 0.9249, 0.6786], ["N", 0.7497, 0.2601, 0.6092], ["N", 0.1618, 0.2455, 0.5253], ["N", 0.9734, 0.4854, 0.7085], ["Si", 0.6461, 0.922, 0.941], ["N", 0.7253, 0.5008, 0.8202], ["N", 0.5199, 0.4663, 0.4753], ["N", 0.6973, 0.6645, 0.6048], ["N", 0.2567, 0.3795, 0.9605], ["Si", 0.8695, 0.9839, 0.6275], ["N", 0.2963, 0.5047, 0.511], ["N", 0.3704, 0.6855, 0.7418], ["N", 0.8525, 0.3999, 0.98], ["N", 0.7808, 0.4693, 0.5786], ["N", 0.439, 0.9584, 0.6278], ["B", 0.8545, 0.1803, 0.7382], ["Si", 0.9867, 0.741, 0.8456], ["N", 0.9814, 0.5407, 0.9153], ["N", 0.1915, 0.9269, 0.9143], ["N", 0.1286, 0.6753, 0.7201], ["B", 0.0986, 0.0572, 0.6178], ["N", 0.591, 0.6513, 0.5314], ["N", 0.7336, 0.0554, 0.6422], ["N", 0.6852, 0.667, 0.9058], ["N", 0.1221, 0.6332, 0.9763], ["Si", 0.4009, 0.397, 0.4991], ["N", 0.6179, 0.8998, 0.888], ["Si", 0.7992, 0.1532, 0.5089], ["B", 0.4132, 0.387, 0.5888], ["B", 0.4833, 0.7617, 0.7397], ["N", 0.9614, 0.1379, 0.859], ["N", 0.3126, 0.8921, 0.6957], ["N", 0.3595, 0.3807, 0.7522], ["N", 0.2728, 0.4124, 0.8221], ["N", 0.3775, 0.2781, 0.4639], ["Si", 0.0504, 0.2262, 0.4866], ["N", 0.3564, 0.0229, 0.7732], ["B", 0.6928, 0.1395, 0.6092], ["N", 0.9538, 0.1232, 0.5114], ["N", 0.1737, 0.6532, 0.5497], ["Si", 0.0461, 0.6691, 0.9315], ["N", 0.311, 0.1625, 0.8358], ["Si", 0.6236, 0.4124, 0.7915], ["B", 0.5388, 0.0018, 0.8789], ["Si", 0.7676, 0.0404, 0.7713], ["N", 0.051, 0.9201, 0.4683], ["N", 0.7706, 0.5044, 0.5006], ["N", 0.4274, 0.2992, 0.8964], ["N", 0.5385, 0.03, 0.7078], ["N", 0.3651, 0.8988, 0.9768], ["B", 0.7597, 0.9656, 0.5562], ["N", 0.6782, 0.4507, 0.6449], ["Si", 0.6318, 0.5656, 0.4918], ["N", 0.9744, 0.7884, 0.9557], ["Si", 0.2203, 0.6378, 0.4993], ["N", 0.2739, 0.6685, 0.6523], ["Si", 0.0907, 0.9213, 0.7821], ["B", 0.9587, 0.0732, 0.8915], ["N", 0.5653, 0.1391, 0.439], ["N", 0.1349, 0.6095, 0.4555], ["Si", 0.0179, 0.1639, 0.8113], ["B", 0.1254, 0.3407, 0.549], ["B", 0.6424, 0.6852, 0.9483], ["B", 0.6382, 0.6695, 0.567], ["B", 0.7791, 0.3381, 0.575], ["N", 0.6675, 0.2857, 0.8246], ["N", 0.0884, 0.8176, 0.6552], ["N", 0.086, 0.074, 0.5742], ["N", 0.5448, 0.8435, 0.7701], ["B", 0.0194, 0.7264, 0.7261], ["N", 0.6244, 0.0859, 0.7873], ["Si", 0.667, 0.1017, 0.6869], ["B", 0.1639, 0.4192, 0.7981], ["B", 0.7666, 0.6198, 0.8266], ["N", 0.4831, 0.6736, 0.863], ["B", 0.9076, 0.5302, 0.8794], ["Si", 0.9227, 0.4039, 0.9331], ["N", 0.1778, 0.1061, 0.9572], ["Si", 0.0392, 0.6031, 0.5714], ["N", 0.6107, 0.0499, 0.9726], ["N", 0.7772, 0.0891, 0.722], ["N", 0.6291, 0.6293, 0.4422], ["Si", 0.3508, 0.7364, 0.6913], ["Si", 0.3709, 0.8896, 0.5023], ["N", 0.8693, 0.0151, 0.5739], ["Si", 0.5379, 0.3787, 0.6568], ["N", 0.7178, 0.0174, 0.5167], ["Si", 0.1603, 0.2589, 0.9426], ["Si", 0.266, 0.9264, 0.7439], ["Si", 0.544, 0.9542, 0.5872], ["N", 0.9882, 0.3749, 0.476], ["Si", 0.2155, 0.284, 0.8424], ["B", 0.3296, 0.0368, 0.617], ["N", 0.4305, 0.4602, 0.6799], ["B", 0.1921, 0.8088, 0.8961], ["N", 0.1386, 0.0542, 0.8044], ["N", 0.0125, 0.2871, 0.9503], ["Si", 0.1128, 0.5166, 0.7211], ["N", 0.4227, 0.0161, 0.8992], ["Si", 0.2454, 0.5183, 0.5603], ["B", 0.2722, 0.0783, 0.8043], ["B", 0.3771, 0.6621, 0.8884], ["N", 0.1492, 0.5284, 0.7737], ["N", 0.3329, 0.4841, 0.6011], ["N", 0.6312, 0.3956, 0.7425], ["N", 0.4784, 0.9203, 0.5407], ["N", 0.0892, 0.7358, 0.8832], ["B", 0.1438, 0.945, 0.4913], ["N", 0.2429, 0.9865, 0.5129], ["N", 0.792, 0.9211, 0.9572], ["B", 0.8274, 0.539, 0.5421], ["N", 0.2245, 0.4534, 0.6925], ["B", 0.62, 0.1641, 0.8238], ["B", 0.6996, 0.3274, 0.7182], ["N", 0.8868, 0.6258, 0.8487], ["N", 0.4754, 0.9395, 0.4667], ["Si", 0.4742, 0.2014, 0.5659]]}, "definitions": "The barrier for holes is the channel's valence edge less the insulator's, and that for electrons is the insulator's conduction edge less the channel's. By our own rule, the glass's valence edge passes over one filled level for every 20 anions, which in oxides usually puts it 0.2 to 0.7 eV under the highest, and with nitrogen can put it further. Its conduction edge passes over up to as many empty levels that are spread over fewer than ten atoms.", "notes_on_the_results": {"why_null": "Most of this design's stacks have no gap, so charge can cross their interfaces and pin the line-up. The mean barriers are left null, as are those of each stack with no gap."}, "run_times": ["r²SCAN and HSE06 on the channel's crystal in our DFT code (8 atoms): 40 s on 16 vCPUs (AMD EPYC).", "melt, quench and vibrations of the glass with PET-MAD, 6 runs (143 atoms): 3,336 to 3,526 s each on 4 vCPUs (AMD EPYC).", "r²SCAN relaxation of the glass in our DFT code, 5 runs (143 atoms): 139 to 373 s each on 16 vCPUs (AMD EPYC, Intel Xeon).", "levels of the glass in our DFT code, once with HSE06 and twice with dielectric-dependent PBE0, 5 runs (143 atoms): 157 to 304 s each on 16 vCPUs (AMD EPYC).", "r²SCAN relaxation of the glass in our DFT code, with no result: 268 s on 16 vCPUs (AMD EPYC).", "melt and quench of the insulator on the channel with PET-MAD, 10 runs (272 atoms): 706 to 1,615 s each on 16 vCPUs (AMD EPYC, Intel Xeon).", "r²SCAN relaxation of the stack in our DFT code, 10 runs (272 atoms): 162 to 262 s each on 16 vCPUs (AMD EPYC, Intel Xeon)."]}